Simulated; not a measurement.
{"formula": "CsNa2PuCl6", "space_group": "R3", "property": "magnetic ground state among collinear orders", "method": {"name": "r²SCAN+U (U = 1 eV on Pu)", "program": "dft", "known_error": "Our tests don't give its error for the magnetic order of a compound of Np or Pu, and it can choose the wrong order, or give one to a crystal that really has none."}, "notes": ["The moments are spins alone, and a site's is that within a sphere whose radius is about 0.4 of its atom's shortest bond.", "The values with spin–orbit coupling rest on a further run, with no atom moved and the spins started along c. All the others leave it out. A small change in an actinide's spin doesn't show that the coupling matters little.", "The moments on plutonium are the spins alone, without the orbital moment, which opposes the spin and is usually as large or larger. The real moments on plutonium, and their order, may be quite different, or they may vanish. With five 5f electrons plutonium's real moment is about 1 μB at most, and with six it is zero, so a larger spin here doesn't mean a larger real moment.", "With spin–orbit coupling a gap in r²SCAN+U is usually too narrow, so it needn't be nearer the real one than the gap without."], "caution": "Some of these results are doubtful; see the notes after them.", "structure": {"cell": {"a": 7.275, "c": 19.855}, "sites": [["Cs", "3a", 0, 0, 0], ["Na", "3a", 0, 0, 0.2155], ["Na", "3a", 0, 0, 0.7334], ["Pu", "3a", 0, 0, 0.5377], ["Cl", "9b", 0.001, 0.3339, 0.4715], ["Cl", "9b", 0.1269, 0.7782, 0.2969]], "relaxed_in": "r²SCAN+U (U = 1 eV on Pu)", "starting_structure": "a calculated one from the Alexandria database"}, "values": {"magnetic_order": "ferromagnetic", "kind_of_order_is_decided_in_this_method": false, "net_moment_μB_per_formula_unit": 5.0, "magnetisation_T": 0.19, "site_moments_μB": {"Pu": 4.72}, "with_spin_orbit": {"sizes_of_spin_moments_μB": {"Pu": 4.56}, "net_spin_moment_μB_per_formula_unit": 4.85}, "without_it_on_the_same_k_points": {"sizes_of_spin_moments_μB": {"Pu": 4.72}, "net_spin_moment_μB_per_formula_unit": 5.0}, "list_of_orders": [{"order": "parallel spins", "energy_meV_per_magnetic_atom": 0}, {"order": "spins opposed in half of the Pu–Pu pairs at 7.27 Å and none at 7.83 Å", "energy_meV_per_magnetic_atom": 0.0}, {"order": "spins opposed in none of the Pu–Pu pairs at 7.27 Å and all at 7.83 Å", "energy_meV_per_magnetic_atom": 0.0}, {"order": "spins opposed in all of the Pu–Pu pairs at 7.27 Å and all at 7.83 Å", "energy_meV_per_magnetic_atom": 0.1}]}, "ground_state": {"method": "r²SCAN+U", "program": "dft", "energy_above_hull_meV_per_atom": 38}, "notes_on_the_results": {"notes": ["By their coarse meshes of k-points, the list's energies can be several meV off.", "The magnetic order is undecided, since the lowest states are too close to rank with confidence. One of them has opposed spins and no net moment, and the values are for another. The spins lie 7.3 Å or more apart and hardly couple, so they would be paramagnetic at all but the lowest temperatures.", "This is the lowest state found from eight collinear starts. The list's distances and energies, per Pu, are from rougher runs with fewer k-points, on the structure relaxed from parallel spins. With the full k-points, and relaxed only where that promised a gain, the best other state lies within 0.1 meV per Pu of it. The list leaves out further states, from +0.1 up.", "An order of the f orbitals strains the crystal by up to 0.4% and shifts atoms by up to 0.03 Å, which is averaged out in the structure that is given. Before that averaging, Pu has 6 Cl at 2.73 to 2.78 Å.", "The electrons with a U may settle in several states, and this is the lowest that a search found in this cell. The orbitals with a U have less symmetry than the starting structure, and the atoms were free to follow. A run that starts from free atoms' orbitals, with high parallel spins, ends instead in another insulating state. That lies 4 meV per atom above the lowest state that a search of the orbitals finds, with both on a starting guess that a learned potential had relaxed and DFT hadn't."]}}